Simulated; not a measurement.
{"property": "migration barrier of a dopant or an impurity", "host": "Y3Al5O12", "host_structure": "garnet", "guest": "In", "defect": "interstitial In", "charge": 1, "unpaired_electrons": 0, "choice_of_charge": "A rough first look in r²SCAN tried the charges +3 and +1. This one was taken as the lowest of those over part of the gap. It needn't be the stable one at a given Fermi level.", "definition": "The highest point of the lowest path that was found on which the guest can travel without end in at least one direction, counted from the defect's lowest form (a form is a relaxed local minimum), at a fixed charge and spin. As for diffusion in equilibrium, the path needn't pass through that form, though a guest that starts there has to get out of it first. The guest may take a host atom's site while that atom stays beside it (within 3.3 Å for the lowest form, unless the path has a lower one, and about 4.7 Å on the way, or 0.3 Å more in the larger cell). It leaves out the energy to form the defect, and any trapping at others.", "method": "Plane-wave PAW DFT in our DFT code, on the host's r²SCAN lattice, with the supercell fixed and all atoms free. Forms were relaxed from many starts and joined by climbing-image elastic bands, in r²SCAN at 420 eV, in 80 sites with one mean-value k-point. The search then went on from its low forms and hops in 320 sites with the Γ point. In all it took 141 relaxations and 99 bands in r²SCAN. r²SCAN's barrier is from single points on the deciding structures, at 520 eV with one mean-value k-point. HSE06's adds to each of those the change from r²SCAN to HSE06 in the 80-site cell, where both relaxed the forms and the bands. HSE06 had no search of its own. The barrier has no spin polarisation. Single points at 420 eV, with the searches' k-points, then tested the lowest form and the highest saddle against r²SCAN's triplet and, if that lay under 2.5 eV above, against a start with opposite spins. Warnings about magnetism can come from those. A charged cell has a uniform background, and no correction, which would nearly cancel in a barrier. There is no zero-point, thermal, spin–orbit or added dispersion term.", "known_errors": "Against measured barriers of interstitials, r²SCAN missed 13 in covalent semiconductors, mostly silicon, by 0.11 eV on average (at worst 0.75 too low); 5 of H, Li and He in TiO₂, SnO₂ and In₂O₃ by 0.42 eV on average (at worst 1.15 too low); and 10 loosely measured ones, most in nitrides, by 0.43 eV on average (at worst 1.15 too low). HSE06 did about as well. None was of a halogen or in HfO₂, ZrO₂ or Al₂O₃, and a measured barrier can include trapping or be along a harder direction. The search can miss a lower form or path. A second one, with other random starts and twice the effort, moved 3 of 97 barriers by over 0.1 eV. VASP, on the same structures, came within 0.02 eV of 18 r²SCAN barriers of closed-shell defects in hosts with a gap, on average, and 0.11 at worst.", "migration_barrier_eV": {"r2SCAN": 0.43, "HSE06": 0.47}, "r2SCAN_barrier_is_for_travel": "in all three dimensions", "directions": {"about": "These are r²SCAN's as relaxed, and those by extent count from form A. Directions and planes are in the conventional cell, and stand for their equivalents, which together may span more dimensions than one path does. All but the lowest had a lighter search, and so are upper bounds.", "r2SCAN_barriers_by_extent_of_travel_eV": {"in all three dimensions": 0.43}}, "path": {"about": "Structures and energies here are r²SCAN's as relaxed, before the final single points, and energies count from form A. A letter stands for all of a form's copies by symmetry, and a hop may be taken either way. Up to five of the lowest forms are listed, with those on the path. Other atoms than those named may lie well off their sites.", "forms": {"A": {"r2SCAN_energy_eV": 0.0, "is": "In between the sites, with a displaced Al atom 2.8 Å from it. Nearest to the guest are 3 O at 2.06 to 2.33 Å."}, "B": {"r2SCAN_energy_eV": 0.09, "is": "In between the sites, with a displaced Al atom 2.7 Å from it. Nearest to the guest are 1 O at 2.01 Å and 2 O at 2.21 Å."}, "C": {"r2SCAN_energy_eV": 0.09, "is": "In between the sites, with a displaced Al atom 2.6 Å from it. Nearest to the guest are 1 O at 2.01 Å and 3 O at 2.23 to 2.50 Å."}, "D": {"r2SCAN_energy_eV": 0.17, "is": "In between the sites, with a displaced O atom 2.2 Å from it. Nearest to the guest are 3 O at 2.15 to 2.27 Å and 1 Al at 2.63 Å."}, "E": {"r2SCAN_energy_eV": 0.18, "is": "In between the sites. Nearest to the guest are 2 O at 2.11 Å, 4 O at 2.58 to 2.61 Å and 1 Y at 2.62 Å."}}, "hops": [{"hop": 1, "between": ["D", "A"], "largest_moves": "O by 0.7 Å and Al by 0.7 Å", "r2SCAN_energies_along_it_eV": [0.17, 0.28, 0.41, 0.11, 0.0]}, {"hop": 2, "between": ["D", "E"], "largest_moves": "In by 1.0 Å, O by 1.0 Å and Al by 0.8 Å", "r2SCAN_energies_along_it_eV": [0.17, 0.23, 0.29, 0.24, 0.18]}, {"hop": 3, "between": ["D", "B"], "largest_moves": "O by 1.9 Å and In by 1.0 Å", "r2SCAN_energies_along_it_eV": [0.17, 0.23, 0.31, 0.35, 0.43, 0.38, 0.23, 0.11, 0.11, 0.13, 0.09], "is_the_highest": true}, {"hop": 4, "between": ["A", "B"], "largest_moves": "Al by 1.1 Å, In by 1.0 Å and O by 1.0 Å", "r2SCAN_energies_along_it_eV": [0.0, 0.09, 0.24, 0.15, 0.09]}], "a_sequence_of_hops_that_repeats": [1, 2, 2, 3, 4, 1, 3, 4], "at_the_highest_saddle": "Nearest to the guest are 2 O at 2.02 to 2.09 Å and 1 O at 2.40 Å."}, "r2SCAN_as_relaxed_by_sites_in_the_supercell_eV": {"80": 0.41, "320": 0.43, "80, for the larger cell's form and saddle": 0.41}, "structures": {"about": "The cells are the host's r²SCAN ones. The atoms are those within 4.5 Å of the guest, in Å from it, as r²SCAN relaxed them. The saddle needn't lie beside the lowest form.", "space_group": "Ia-3d (230)", "conventional_cell_ang": [[12.009, 0.0, 0.0], [0.0, 12.009, 0.0], [0.0, 0.0, 12.009]], "supercell_ang": [[12.009, 12.009, 0.0], [12.009, -12.009, 0.0], [-12.009, 0.0, -12.009]], "lowest_form": ["In 0.00 0.00 0.00", "O -1.24 -0.17 1.64", "O 0.54 1.98 -0.89", "O 1.21 -1.46 1.35", "O -0.90 -2.53 -0.02", "Al -0.76 2.65 0.18", "Y 0.97 -2.15 -1.52", "Al -0.59 -1.96 1.95", "O -1.92 1.98 -0.93", "O 0.11 2.45 1.66", "Al -2.03 -1.86 -1.24", "O -0.95 -1.33 -2.54", "Y -0.58 1.26 -2.73", "O 2.92 0.79 0.55", "Al 2.48 -0.33 1.85", "Al 2.55 1.34 -1.23", "O -3.13 -0.60 -0.64", "O 2.70 -0.61 -1.82", "Y -0.54 1.12 3.32", "O 1.88 0.80 3.04", "O -0.18 -1.29 3.67", "O 1.91 1.59 -3.01", "Y -3.52 -0.36 1.80", "Al -3.58 1.21 -1.25", "O 2.46 3.12 -0.52", "O -2.36 -2.30 2.45", "Y 2.51 2.70 1.81", "O 2.83 -3.07 -0.62", "Al 1.04 3.93 -1.30", "O 0.07 -3.68 2.17", "O -2.94 0.82 -3.03", "O -2.19 3.64 1.20", "O -0.22 4.42 -0.07", "O -4.16 1.53 0.57", "Al 3.92 -1.78 -1.21", "O -2.95 1.54 3.03"], "highest_saddle": ["In 0.00 0.00 0.00", "O 0.93 1.47 -1.04", "O -1.26 1.14 1.22", "O 1.65 -1.21 1.25", "Al -0.10 -1.76 1.86", "Al -0.81 2.57 0.31", "O -0.59 -2.59 -0.63", "Al -1.71 -1.59 -1.55", "Y 1.28 -1.91 -1.74", "O -0.57 -0.86 -2.71", "O -2.78 -0.29 -0.88", "O -1.55 2.34 -1.24", "O 0.52 2.96 1.35", "Al 2.85 0.02 1.67", "Y -0.21 1.57 -2.94", "O -1.93 -1.83 2.10", "Al 2.75 1.58 -1.41", "O 0.12 -0.87 3.42", "Y -0.23 1.63 3.14", "O 3.35 1.14 0.39", "O 3.00 -0.31 -1.99", "Y -3.27 0.05 1.62", "O 2.16 1.16 2.82", "Al -3.26 1.55 -1.49", "O 0.42 -3.43 1.96", "O 3.17 -2.76 -0.83", "O 2.50 3.41 -0.80", "O -3.86 1.88 0.34", "O -2.64 1.16 -3.25", "O 2.20 1.90 -3.23", "Y 2.81 3.05 1.58", "Y 2.88 -3.04 1.55", "O -1.92 3.93 0.95", "O -2.79 1.95 2.92"]}, "warnings_in_any_run_including_those_set_aside": {"cutoff_below_recommended": "The cutoff of 420 eV is below the recommended 500 eV.", "changed_orbitals": "An atom's p, d or f electrons moved to other orbitals or atoms between two SCF runs.", "barrier_in_doubt": "The path is highest at an end point, so it has no barrier, to the accuracy of force_tolerance.", "neb_end_point": "The last end point is at least 0.090 eV higher than another geometry on the same side of the energy maximum, so the barrier from this end point is underestimated.", "lost_moment": "An atom or the cell lost its initial magnetic moment."}, "run_times": ["a first look at one charge, with several r²SCAN relaxations side by side, in our DFT code (81 atoms): 159 s on 16 vCPUs (AMD EPYC).", "a stretch of the search, which is many r²SCAN relaxations and elastic bands, in our DFT code, 3 runs (81 to 321 atoms): 697 to 6,310 s each on 16 vCPUs (AMD EPYC).", "r²SCAN single point, in our DFT code, 2 runs (81 atoms): 11 to 14 s each on 16 vCPUs (AMD EPYC).", "r²SCAN single point, at the higher cutoff and on the finer mesh, in our DFT code, 6 runs (321 atoms): 66 to 103 s each on 16 vCPUs (AMD EPYC).", "relaxations in r²SCAN and then in HSE06, in our DFT code, 3 runs (81 atoms): 56 to 70 s each on 16 vCPUs (AMD EPYC).", "elastic bands in r²SCAN and then in HSE06, with their ends' relaxations, in our DFT code, 3 runs (81 atoms): 279 to 589 s each on 16 vCPUs (AMD EPYC).", "HSE06 single point, in our DFT code (81 atoms): 35 s on 16 vCPUs (AMD EPYC).", "r²SCAN single points that test a closed shell against spin-polarised states, in our DFT code (321 atoms): 271 s on 16 vCPUs (AMD EPYC).", "r²SCAN and HSE06 single points that test a closed shell against spin-polarised states, in our DFT code, 2 runs (81 atoms): 122 to 130 s each on 16 vCPUs (AMD EPYC)."]}